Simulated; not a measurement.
{"formula": "V3Cr3As2", "space_group": "R32", "property": "electric field gradients and quadrupole couplings", "method": {"name": "r²SCAN", "program": "dft", "known_error": "In our tests on 74 crystals, none a known magnet or with a U, 83 quadrupole couplings lay typically 10% from the measured ones, but small ones can be far off, and in four salts with nearly degenerate d orbitals Fe's Mössbauer splittings were mostly 1.6 to 3 times too large."}, "notes": ["The gradients are for atoms at rest. Vzz is the tensor's principal value of largest size. A coupling is the size of eQVzz/h, for the isotope's tabulated quadrupole moment Q (Stone, IAEA, INDC(NDS)-0833, 2021).", "The gradients are those of the magnetic state, whose order, uneven filling of the orbitals or slight distortion can give a site a gradient or an asymmetry that the structure's symmetry forbids. Where it makes a site's atoms differ, the largest is given. An NQR line leaves out the hyperfine field of that order, which would split it.", "The remaining notes are on the crystal's structure and ground state.", "r²SCAN puts the magnetic metals Cr, Fe and Co too low in energy beside many of their compounds, so one that has been made can seem unstable, most of all where that element is among its competing phases."], "caution": "Some of these results are doubtful; see the notes after them.", "values": {"sites": {"V": {"Vzz_1e21_V_per_m2": -1.27, "asymmetry": 0.23, "isotope": "51V", "quadrupole_coupling_size_MHz": 1.6, "highest_NQR_line_MHz": 0.341}, "Cr": {"Vzz_1e21_V_per_m2": -1.32, "asymmetry": 0.17, "isotope": "53Cr", "quadrupole_coupling_size_MHz": 4.8, "highest_NQR_line_MHz": 2.41}, "As": {"Vzz_1e21_V_per_m2": 0.2, "asymmetry": 0.0, "Vzz_axis": "along c", "isotope": "75As", "quadrupole_coupling_size_MHz": 1.51, "highest_NQR_line_MHz": 0.754}}}, "structure": {"cell": {"a": 6.535, "c": 8.025}, "sites": [["V", "9d", 0.2489, 0, 0], ["Cr", "9e", 0.7484, 0, 0.5], ["As", "6c", 0, 0, 0.253]], "relaxed_in": "r²SCAN", "starting_structure": "a calculated one, made by putting other elements into a structure from the Materials Project or the Crystallography Open Database and relaxing it with the learned potential PET-OMat"}, "ground_state": {"method": "r²SCAN", "program": "dft", "energy_above_hull_meV_per_atom": 130, "magnetic_order": "ferrimagnetic"}, "notes_on_the_results": {"notes": ["By Löwdin's projections, As's p orbital along the axis of Vzz holds 1.27 electrons, and the two across it 1.27 each on average. These counts move charge from anions to cations, so they compare only between sites with like neighbours, and to about 0.03 electron. In our tests an imbalance of under 0.2 electron followed the gradient poorly.", "At V and Cr, a coarser mesh of k-points may change the gradient by up to a quarter, or by 0.04 × 10²¹ V/m² where it is small.", "The remaining notes are on the crystal's structure and ground state.", "DFT often gives a metal weak moments that the real one lacks, so this one's may not be real."]}, "run_times": {"this_property": ["r²SCAN single point with electric field gradients, 2 runs (8 atoms, spin-polarised): 88 s (2,048 k-points) and 2.8 min (4,000 k-points) on 16 vCPUs (AMD EPYC).", "r²SCAN single point (8 atoms, 864 k-points, spin-polarised): 2.8 min on 4 vCPUs (AMD EPYC).", "Together these used 79 vCPU-minutes."]}}